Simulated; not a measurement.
{"formula": "FeSbS", "space_group": "P2_1/c", "property": "dielectric response", "method": {"name": "r²SCAN perturbation theory, at 0 K", "program": "dft", "known_error": "In our tests against measurements, in r²SCAN, electronic permittivities over 5, in transition metals' compounds, were typically 16% too high (12 crystals), and static ones from 20 to 40 were 16% off (20, mostly measured at room temperature)."}, "notes": ["In our tests on crystals that have gaps under 1.5 eV and no Pb or Bi, the electronic permittivity was up to 40% off.", "The indices and the reflectance, at normal incidence, hold well below the gap and above the vibrations, and the polarisability is by Clausius and Mossotti's relation. A single permittivity is a mean over directions, and the single index and the reflectance follow from the mean electronic permittivity. The principal indices are listed lowest first, and the birefringence is their spread.", "Tensors have x along a and y in the plane of a and b, and a Born tensor is that of the atom at its site's listed position, with a row for each direction of the field.", "The listed frequencies are harmonic, at Γ and transverse, with each degenerate set given once. Stability away from Γ wasn't calculated.", "The values leave out spin–orbit coupling."], "caution": "Some of these results are doubtful; see the notes after them.", "structure": {"cell": {"a": 6.018, "b": 5.908, "c": 5.996, "beta": 112.19}, "sites": [["Fe", "4e", 0.1986, 0.0169, 0.1972], ["Sb", "4e", 0.3527, 0.6319, 0.1305], ["S", "4e", 0.1415, 0.137, 0.8288]], "relaxed_in": "r²SCAN", "starting_structure": "a measured one from the Crystallography Open Database"}, "values": {"static_permittivity": 33.8, "electronic_permittivity": 22.8, "ionic_permittivity": 11.0, "refractive_index": 4.78, "principal_refractive_indices": [4.745, 4.766, 4.825], "birefringence": 0.08, "reflectance_below_the_gap": 0.428, "electronic_polarisability_Å3_per_formula_unit": 10.4, "static_permittivity_tensor": [[33.4, 0, 0.2], [0, 33.1, 0], [0.2, 0, 34.9]], "electronic_permittivity_tensor": [[22.7, 0, 0.1], [0, 23.3, 0], [0.1, 0, 22.6]], "born_charges_e": [{"site": "Fe", "mean": -5.81, "tensor": [[-5.91, -0.41, -0.08], [-0.29, -5.41, 0.59], [-0.16, 0.24, -6.12]]}, {"site": "Sb", "mean": 3.49, "tensor": [[3.42, -0.1, 0.17], [-0.04, 3.26, -0.22], [-0.23, 0.21, 3.8]]}, {"site": "S", "mean": 2.32, "tensor": [[2.49, 0.25, -0.09], [0.02, 2.14, -0.47], [0.39, -0.27, 2.32]]}], "infrared_active_frequencies_cm-1": [135, 146, 168, 200, 216, 230, 237, 253, 259, 330, 342, 342, 348, 405, 413], "permittivity_that_each_adds": [0.05, 0.19, 0.16, 2.35, 1.53, 2.12, 0.26, 0.03, 0.04, 0.11, 0.64, 0.15, 1.82, 0.46, 1.04], "other_optical_frequencies_cm-1": [110, 118, 142, 145, 162, 171, 232, 239, 251, 260, 305, 315, 324, 332, 333, 357, 374, 410], "highest_polar_longitudinal_frequency_cm-1": 444}, "ground_state": {"method": "r²SCAN", "program": "dft", "energy_above_hull_meV_per_atom": 114, "magnetic_order": "none"}, "notes_on_the_results": {"notes": ["The k-mesh may be coarse for the vibrations. It wasn't refined further, since a small error in their forces would change the static permittivity by under 4%.", "The least direct gap is only 0.87 eV in r²SCAN, whose gaps are usually too narrow, so the electronic permittivity and the figures that follow from it may be too large. In our tests r²SCAN's ε∞ was 7% above measurement in GaAs, but 29% in Cu₂O, whose band edge has d states.", "Of the 11.0 that the ions add to the mean permittivity, 2.35 comes from the vibration at 200 cm⁻¹ (kinetic energy 42% Sb, 38% Fe and 20% S), 2.12 from that at 230 cm⁻¹ (45% Fe, 42% Sb and 13% S) and 1.82 from that at 348 cm⁻¹ (67% S and 33% Fe). The lowest vibration that adds 0.1 or more is at 146 cm⁻¹ (86% Sb), and adds 0.19. The polar vibrations' mean frequency, weighted by what each adds and taken over inverse squares, is 243 cm⁻¹.", "The lowest optical vibration's kinetic energy is 90% Sb, and the highest one's 72% S and 28% Fe.", "The structure's symmetry forbids piezoelectricity.", "The remaining notes are on the crystal's structure and ground state.", "Without spin–orbit coupling, a narrow gap in r²SCAN of a compound of Sb, Te, Hg or Tl can be too wide as well as too narrow."]}, "run_times": {"this_property": ["r²SCAN DFPT Γ-point phonons, permittivity and Born charges with their ground state (12 atoms, 120 k-points, further k-points of its own for the field's response): 58 s on 16 vCPUs (AMD EPYC)."]}}